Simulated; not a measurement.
{"formula": "KCa2(HPO4)(H2PO4)3·2H2O", "space_group": "P1", "property": "spin–orbit splittings at the band edges", "method": {"name": "r²SCAN with spin–orbit coupling", "program": "dft", "known_error": "In our tests on 11 semiconductors with no atom heavier than tellurium, r²SCAN's split-off energies were typically 5% under the measured ones (in Carrier and Wei, arXiv:cond-mat/0403409), while its gaps are usually too narrow, and its spin splittings have had only one test against measurement (Sakano et al., arXiv:1205.3005)."}, "notes": ["The bands, and so the gap, were made self-consistent with spin–orbit coupling, with no atom moved.", "Coordinates of k are in the reciprocal axes of the conventional cell.", "The remaining notes are on the crystal's structure and ground state.", "The gap in r²SCAN is typically 20 to 30% too narrow, by our tests."], "values": {"r²SCAN_gap_without_the_coupling_eV": 6.06, "r²SCAN_gap_with_the_coupling_eV": 6.06, "valence_top_at": "near k = (0.13, 0.42, 0.42)", "conduction_bottom_at": "Γ", "valence_spin_splitting_meV": 3, "conduction_spin_splitting_meV": 0, "conduction_spin_splitting_coefficient_α_eV_Å": "under 0.05"}, "structure": {"cell": {"a": 5.65, "b": 6.231, "c": 12.24, "alpha": 76.39, "beta": 84.56, "gamma": 65.21}, "sites": [["K", "1a", -0.0097, -0.0017, 0.0141], ["Ca", "1a", 0.5106, 0.6839, 0.5696], ["Ca", "1a", 0.513, 0.2771, 0.3705], ["H", "1a", 0.1303, 0.056, 0.2669], ["H", "1a", 0.1415, 0.3958, 0.6577], ["H", "1a", 0.2859, 0.3084, 0.1684], ["H", "1a", 0.4679, 0.0413, 0.1713], ["H", "1a", 0.4682, 0.0083, 0.9491], ["H", "1a", 0.486, 0.4714, 0.9648], ["H", "1a", 0.5412, 0.9192, 0.7639], ["H", "1a", 0.7862, 0.6779, 0.7738], ["H", "1a", 0.8747, 0.5687, 0.2787], ["H", "1a", 0.8881, 0.9171, 0.6717], ["H", "1a", 0.9564, 0.4946, 0.9875], ["P", "1a", 0.0083, 0.7701, 0.3708], ["P", "1a", 0.0139, 0.193, 0.5655], ["P", "1a", 0.3326, 0.3723, 0.8333], ["P", "1a", 0.6259, 0.6149, 0.1093], ["O", "1a", 0.0413, 0.5788, 0.2993], ["O", "1a", 0.048, 0.947, 0.6502], ["O", "1a", 0.0637, 0.5307, 0.8686], ["O", "1a", 0.2577, 0.6623, 0.4367], ["O", "1a", 0.2694, 0.1251, 0.5041], ["O", "1a", 0.3664, 0.1529, 0.2208], ["O", "1a", 0.3766, 0.4147, 0.7077], ["O", "1a", 0.3779, 0.0937, 0.8724], ["O", "1a", 0.4149, 0.5672, 0.0634], ["O", "1a", 0.5509, 0.3911, 0.8949], ["O", "1a", 0.5851, 0.8811, 0.0653], ["O", "1a", 0.6404, 0.5484, 0.237], ["O", "1a", 0.6618, 0.8097, 0.7185], ["O", "1a", 0.7534, 0.8393, 0.4327], ["O", "1a", 0.763, 0.3026, 0.5005], ["O", "1a", 0.9035, 0.4464, 0.0681], ["O", "1a", 0.9764, 0.0145, 0.2832], ["O", "1a", 0.9777, 0.3863, 0.6364]], "relaxed_in": "r²SCAN", "starting_structure": "a calculated one from the Materials Project"}, "ground_state": {"method": "r²SCAN", "program": "dft", "energy_above_hull_meV_per_atom": 1, "magnetic_order": "none"}, "notes_on_the_results": {"notes": ["Without the coupling, neither edge is a threefold level that lies clear of the other bands, so no split-off energy is given.", "Spins at the valence edge: the band's two branches lie 2.6 meV apart. The edge is a valley away from the k-points at which time reversal makes them meet, so it has no linear coefficient.", "Spins at the conduction edge: the band's two branches lie within 1 meV of each other. Near Γ they have no splitting that is linear in k, or one with a coefficient under 0.05 eV Å."]}, "run_times": {"this_property": ["r²SCAN+SOC single point with band energies (36 atoms, 30 k-points, with a search for the band edges over many further k-points): 2.9 min on 16 vCPUs (AMD EPYC)."]}}